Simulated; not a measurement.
{"formula": "Ba4Zr3TiO12", "space_group": "I4mm", "property": "dielectric response", "method": {"name": "r²SCAN perturbation theory, at 0 K", "program": "dft", "known_error": "In our tests against measurements, in r²SCAN, electronic permittivities under 5, in transition metals' compounds, were typically 10% off (4 crystals)."}, "notes": ["The indices and the reflectance, at normal incidence, hold well below the gap and above the vibrations, and the polarisability is by Clausius and Mossotti's relation. A single permittivity is a mean over directions, and the single index and the reflectance follow from the mean electronic permittivity. The principal indices are listed lowest first, and the birefringence is their spread.", "Tensors have x along a and y in the plane of a and b, and a Born tensor is that of the atom at its site's listed position, with a row for each direction of the field. An element's sites are numbered in the structure's order.", "The listed frequencies are harmonic, at Γ and transverse, with each degenerate set given once, and a negative one is imaginary. Stability away from Γ wasn't calculated.", "The remaining notes are on the crystal's structure and ground state.", "In a wide-gap oxide of Ti, V, Nb, Ta, Mo or W, the gap in r²SCAN is typically 0 to 15% below the measured edge of absorption, by our tests."], "structure": {"cell": {"a": 8.302, "c": 8.323}, "sites": [["Ba", "8c", 0.2495, 0.2495, 0], ["Zr", "2a", 0, 0, 0.2465], ["Zr", "4b", 0, 0.5, 0.2521], ["Ti", "2a", 0, 0, 0.7446], ["O", "2a", 0, 0, -0.0012], ["O", "2a", 0, 0, 0.5141], ["O", "4b", 0, 0.5, 0.0032], ["O", "8d", 0.2421, 0, 0.7533], ["O", "8d", 0.25, 0, 0.2558]], "relaxed_in": "r²SCAN", "starting_structure": "an ordered model of a disordered alloy, made by putting other elements into a structure from the Materials Project or the Crystallography Open Database and relaxing it with the learned potential PET-OMat"}, "values": {"static_permittivity": null, "electronic_permittivity": 4.77, "ionic_permittivity": null, "refractive_index": 2.18, "principal_refractive_indices": [2.176, 2.187, 2.187], "birefringence": 0.011, "reflectance_below_the_gap": 0.138, "electronic_polarisability_Å3_per_formula_unit": 38.1, "static_permittivity_tensor": null, "electronic_permittivity_tensor": [[4.78, 0, 0], [0, 4.78, 0], [0, 0, 4.74]], "born_charges_e": [{"site": "Ba", "mean": 2.72, "tensor": [[2.72, 0.1, 0.11], [0.1, 2.72, 0.11], [0.1, 0.1, 2.73]]}, {"site": "Zr1", "mean": 6.14, "tensor": [[6.08, 0, 0], [0, 6.08, 0], [0, 0, 6.26]]}, {"site": "Zr2", "mean": 6.23, "tensor": [[6.5, 0, 0], [0, 6.1, 0], [0, 0, 6.09]]}, {"site": "Ti", "mean": 6.25, "tensor": [[6.33, 0, 0], [0, 6.33, 0], [0, 0, 6.08]]}, {"site": "O1", "mean": -2.93, "tensor": [[-1.99, 0, 0], [0, -1.99, 0], [0, 0, -4.81]]}, {"site": "O2", "mean": -2.95, "tensor": [[-1.93, 0, 0], [0, -1.93, 0], [0, 0, -4.98]]}, {"site": "O3", "mean": -2.97, "tensor": [[-2.06, 0, 0], [0, -2.06, 0], [0, 0, -4.8]]}, {"site": "O4", "mean": -3.0, "tensor": [[-5.06, 0, -0.06], [0, -1.98, 0], [-0.08, 0, -1.96]]}, {"site": "O5", "mean": -2.97, "tensor": [[-4.81, 0, -0.05], [0, -2.06, 0], [-0.05, 0, -2.04]]}], "infrared_active_frequencies_cm-1": [-68, 79, 80, 98, 113, 118, 131, 140, 178, 183, 211, 221, 225, 241, 285, 305, 358, 363, 363, 423, 431, 431, 498, 514, 520, 714, 792], "permittivity_that_each_adds": null, "other_optical_frequencies_cm-1": [76, 94, 94, 98, 117, 210, 240, 286, 306, 361, 427, 457, 584, 787], "highest_polar_longitudinal_frequency_cm-1": 792}, "ground_state": {"method": "r²SCAN", "program": "dft", "energy_above_hull_meV_per_atom": 10, "magnetic_order": "none"}, "notes_on_the_results": {"notes": ["The static permittivity is too unsure to count as a result. A vibration at Γ is imaginary, at 68i cm⁻¹, so in r²SCAN the crystal would distort, unless zero-point motion or heat holds it. The ions' response holds only at a minimum. Moving the atoms along the vibration at 68i cm⁻¹ would lower the space group to Cm, or further, depending on how its components are combined. From the electrons and the real vibrations alone, the static permittivity would be 21.4 in the plane of a and b and 75.3 along c, with a mean of 39.4.", "The lowest optical vibration's kinetic energy is 43% O, 28% Zr and 25% Ti, and the highest one's 100% O.", "By site, the lowest vibration's kinetic energy is 26% Zr2, 25% Ti, 18% O4 and 13% O5."]}, "run_times": {"this_property": ["r²SCAN DFPT Γ-point phonons, permittivity and Born charges with their ground state (20 atoms, 32 k-points, 32-point k-mesh for the density and further k-points of its own for the field's response): 47 s on 16 vCPUs (AMD EPYC)."]}}